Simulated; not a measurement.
{"formula": "Sc6MgAg5", "space_group": "Immm", "property": "relaxed structure and formation energy", "method": {"name": "r²SCAN", "program": "dft", "known_error": "On alloys and other crystals with few anions or none in our tests, it missed measured formation enthalpies by 0.05 eV per atom and volumes by 1.5% on average. Its competing phases and elements may have used any of our builds. Put on one zero, their energies agreed within 0.13 meV per atom in nine of ten, but about one magnetic run in fifty ended in another state."}, "notes": ["A learned potential took the relaxation's first steps, and DFT finished it. No distortion of lower symmetry was looked for, except any that an order of spins or orbitals brings, so the crystal may be unstable against one.", "The hull is built from a list of measured and predicted phases of these elements, in the same method. Most of those were relaxed by a learned potential and then loosely by DFT, which in a few left the potential's cell as it was.", "In our tests the cohesive energies of 22 transition metals missed by 0.4 eV per atom on average, and a compound carries its elements' errors in proportion.", "The states at the Fermi level are averaged over about 0.1 eV.", "A label such as Sc1 counts that element's sites, in the structure's order.", "The formation energy is relative to hcp Sc (ferromagnetic in r²SCAN, unlike the real metal; the moments lower that metal by about 40 meV per Sc atom), hcp Mg and fcc Ag.", "Our list of phases has no other structure of this formula, so none was compared."], "values": {"formation_energy_eV_per_atom": -0.224, "energy_above_hull_meV_per_atom": 6, "cohesive_energy_eV_per_atom": 3.58, "band_gap_eV": 0.0, "states_at_fermi_level_per_eV_per_atom": 0.7, "unenhanced_sommerfeld_coefficient_mJ_per_K2_per_mol_of_atoms": 1.66, "density_g_per_cm3": 5.67, "volume_Å3_per_atom": 20.34, "magnetic_order": "none", "dimensions_of_bonding": 3, "is_polar": false, "nearest_neighbours_Å": {"Sc–Ag": 2.89, "Sc–Mg": 3.02}, "neighbours": {"Sc1": "6 Ag (2 at 2.89, 2 at 2.93 and 2 at 2.94 Å), 2 Mg at 3.02 Å and 6 Sc (1 at 3.28, 4 at 3.48 and 1 at 3.59 Å)", "Sc2": "7 Ag at 2.95 to 3.06 Å, 1 Mg at 3.05 Å and 6 Sc at 3.35 to 3.50 Å", "Mg": "8 Sc (4 at 3.02 and 4 at 3.05 Å) and 6 Ag (4 at 3.32 and 2 at 3.44 Å)", "Ag1": "8 Sc (4 at 2.93 and 4 at 3.02 Å), 2 Mg at 3.44 Å and 4 Ag at 3.44 Å", "Ag2": "8 Sc (2 at 2.89, 4 at 3.00 and 2 at 3.06 Å), 2 Mg at 3.32 Å and 2 Ag at 3.44 Å", "Ag3": "8 Sc (2 at 2.94, 2 at 2.95 and 4 at 2.96 Å) and 4 Ag at 3.44 Å"}, "lowest_mixture_of_other_formulas": [{"formula": "Sc2Ag", "space_group": "Fd-3m", "share_of_atoms": 0.5, "formation_energy_eV_per_atom": -0.195, "structure_is_from": "Alexandria"}, {"formula": "ScMgAg2", "space_group": "Fm-3m", "share_of_atoms": 0.333, "formation_energy_eV_per_atom": -0.263, "structure_is_from": "the Materials Project"}, {"formula": "ScAg", "space_group": "Pm-3m", "share_of_atoms": 0.167, "formation_energy_eV_per_atom": -0.266, "structure_is_from": "the Materials Project"}], "energy_above_that_mixture_meV_per_atom": 6}, "structure": {"cell": {"a": 4.856, "b": 6.876, "c": 14.624}, "sites": [["Sc", "4g", 0, 0.2611, 0], ["Sc", "8l", 0, 0.2458, 0.3291], ["Mg", "2b", 0, 0.5, 0.5], ["Ag", "2c", 0.5, 0.5, 0], ["Ag", "4i", 0, 0, 0.1545], ["Ag", "4j", 0.5, 0, 0.333]], "relaxed_in": "r²SCAN", "before_relaxation": {"source": "a calculated one from the Alexandria database", "space_group": "Immm", "cell": {"a": 4.898, "b": 6.861, "c": 14.72}, "sites": [["Sc", "4g", 0, 0.2598, 0], ["Sc", "8l", 0, 0.2462, 0.3296], ["Mg", "2b", 0, 0.5, 0.5], ["Ag", "2c", 0.5, 0.5, 0], ["Ag", "4i", 0, 0, 0.1556], ["Ag", "4j", 0.5, 0, 0.3329]]}}, "notes_on_the_results": {"notes": ["The relaxed crystal is itself among the listed phases, one from Alexandria.", "No lower state came from starting with parallel or opposed spins."]}, "run_times": {"relaxation_and_ground_state": ["The learned potential PET-MAD, first guess at the structure, which DFT may not use (12 atoms): 14 s on 4 vCPUs (AMD EPYC).", "r²SCAN single point, 12 runs (12 atoms): from 10 s (135 k-points, light settings) to 43 s (135 k-points, spin-polarised, light settings) on 4 vCPUs (AMD EPYC), summing to 5.2 min.", "r²SCAN single point, 5 runs: from 10 s (12 atoms, 135 k-points, spin-polarised, light settings) to 22 s (24 atoms, 72 k-points, spin-polarised, light settings) on 16 vCPUs (AMD EPYC), summing to 75 s.", "r²SCAN relaxation (12 atoms, 160 k-points, 5 steps): 12 s on 16 vCPUs (AMD EPYC).", "r²SCAN single point with band energies (12 atoms, 200 k-points, bands at 175 k-points): 17 s on 16 vCPUs (AMD EPYC).", "Together these used 49 vCPU-minutes."]}}